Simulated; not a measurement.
{"formula": "Y3Ga5O12", "space_group": "Ia-3d", "property": "the gap in a hybrid that is tuned to an exact condition in this crystal", "method": {"name": "an optimally tuned hybrid, starting from the crystal as relaxed in r²SCAN", "program": "Our DFT code; Quantum ESPRESSO 7.5 and the patched development version 8.0dev_s227 for the tuning; Wannier90 4.0.3", "run_in": "an optimally tuned hybrid with spin–orbit coupling", "in_general": "It is a PBE-based variant of Wing et al.'s hybrid (arXiv:2012.03278). Exact exchange has a share 1/ε∞ at long range. At short range it is tuned until removing an electron from a valence Wannier function costs its level's depth. Elements beyond Ni bring spin–orbit coupling. On 16 simple solids' measured cells, ours missed measured gaps by 0.13 eV on average, 0.4 at worst, allowing for omitted zero-point motion. Quantum ESPRESSO gives the energies, Wannier90 the function, pydefect the images' term and our DFT code the bands. Our own scripts find the share and the function's level and spread, and take spin–orbit coupling and off-mesh edges from a simpler hybrid.", "caveats": ["With r²SCAN's permittivity in place of a hybrid's, this version's gaps lay 0.1 eV under the published method's on average in 16 solids, and 0.3 eV under at most."]}, "notes": ["The crystal as relaxed in r²SCAN was calculated, with no atom moved, in a hybrid based on PBE whose share of exact exchange changes smoothly with the distance between electrons, from one value to another, and is half-way at 1.3 Å. That distance, set by a range parameter of 0.2 per bohr, is held fixed. Quantum ESPRESSO and Wannier90 tuned the share, and our DFT code gave the bands.", "The share at short range was tuned on a Wannier function of the topmost isolated valence bands (36 per formula unit), the one whose mean level was highest in a first trial. Its centre is at O, and its spread is 1.13 Å².", "This is the gap of a rigid lattice. Zero-point motion narrows MgO's by 0.5 eV and LiF's by 1.2 (Miglio et al., arXiv:2011.12765; Engel et al., arXiv:2205.04265)."], "values": {"band_gap_by_the_optimally_tuned_hybrid_in_eV": 6.24, "excess_of_the_least_direct_gap_over_the_band_gap_by_the_optimally_tuned_hybrid_in_eV": 0, "tuned_share_of_exact_exchange_at_short_range_in_%": 27.3, "spread_of_the_Wannier_function_that_it's_tuned_on_in_Å²": 1.13}, "structure": {"cell": {"a": 12.282}, "sites": [["Y", "24c", 0.125, 0, 0.25], ["Ga", "16a", 0, 0, 0], ["Ga", "24d", 0.375, 0, 0.25], ["O", "96h", 0.0276, 0.0552, 0.6499]], "relaxed_in": "r²SCAN", "starting_structure": "a measured one from the Crystallography Open Database"}, "notes_on_the_results": {"notes": ["At long range the share is 26.1%, the inverse of the electronic permittivity, which by perturbation theory in r²SCAN is 3.84.", "In exact theory, taking an electron out of the highest filled level costs just that level's depth. A solid's bands are too spread out to show whether a hybrid obeys this, so it is asked of the function. In a cell of 80 atoms, with 0.56 eV added for the hole's periodic images, taking the electron out cost 0.06 eV more than the depth at a share of 26%, and 0.12 eV less than the depth at a share of 30%. A straight line through those gives the tuned share, 27.3%. An error of a tenth in the images' term would move that by 1.3 points.", "Band gap in the tuned hybrid, with spin–orbit coupling: 6.24 eV, direct, at Γ. Without the coupling the band gap is 6.25 eV."]}, "run_times": {"this_calculation": ["Our DFT code, r²SCAN DFPT permittivity and Born charges with their ground state (80 atoms, 3×3×3 k-mesh): 5.3 min on 16 vCPUs (AMD EPYC).", "pydefect, image-charge correction: 2 s on 4 vCPUs (Intel Xeon).", "Our DFT code, PBE-based global hybrid single point with band energies (80 atoms, 2×2×2 k-mesh, bands at 1 k-point): 5.1 min on 32 vCPUs (AMD EPYC).", "Our DFT code, range-separated hybrid single point (80 atoms, 2×2×2 k-mesh): 2.9 min on 32 vCPUs (AMD EPYC).", "Our DFT code, r²SCAN+SOC single point with band energies (80 atoms, 2×2×2 k-mesh, with a search for the band edges over many further k-points): 1.8 h on 16 vCPUs (Intel Xeon).", "Our DFT code, PBE-based global hybrid+SOC single point (80 atoms, 2×2×2 k-mesh): 73 min on 32 vCPUs (AMD EPYC)."]}}